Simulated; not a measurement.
{"formula": "Sc4GeSiC2", "space_group": "P-6m2", "property": "optical response and colour of a metal", "method": {"name": "r²SCAN", "program": "dft", "known_error": "In our tests on 21 metals, its reflectance near 633 nm missed the measured one by 4 percentage points in the median, but by 19 to 28 in copper, TiN and AuAl₂, and in an earlier test by 38 in VN."}, "notes": ["The spectrum is that of independent particles, without local fields or spin–orbit coupling. The free electrons' damping isn't calculated, but taken as 0.1 eV. The transitions between bands are smeared by 0.1 eV, and their lifetimes, which would smooth peaks and dips, are left out.", "A reflectance is a flat surface's at normal incidence, and the colour is that of its mirror reflection in daylight. They and ε are means over polarisations. The film is free-standing and has that mean ε, and the sunlight is AM1.5G. The sphere is far smaller than the wavelength, and a value for a range is a mean over photon energy.", "The lowest plasmon is taken as the first energy at which ε₁ rises through zero with an ε₂ under 2, or under 5 if that zero is sharp. The strongest peak of energy loss can lie far higher. Over 8 eV ε₁ often grazes zero, so the plasmon can be many eV wide, and another zero could have counted. Its energy hasn't been tested against measurement."], "values": {"unscreened_plasma_energy_of_free_electrons_eV": 4.9, "least_unscreened_plasma_energy_over_polarisations_eV": 0.91, "polarisation_of_plasmon_and_onset": "across c", "lowest_plasmon_eV": 13.43, "interband_onset_eV": null, "reflectance_percent": {"450 nm": 47, "550 nm": 52, "633 nm": 56, "650 nm": 56}, "permittivity_at_633_nm": {"ε1": -2.5, "ε2": 17}, "interband_ε2": {"0.5 eV": 0.51, "0.75 eV": 0.23, "1 eV": 1.6, "1.25 eV": 9.5, "1.5 eV": 25, "2 eV": 16, "3 eV": 9.6, "5 eV": 7.7}, "plasmonic_quality_−ε1/ε2_at_633_nm": 0.15, "colour_CIELAB": {"L*": 78, "a*": 0, "b*": 5, "C*": 5}, "sunlight_absorbed_by_an_opaque_piece_percent": 46, "daylight_through_a_10_nm_film_percent": 32, "width_of_hyperbolic_range_eV": 0.69, "absorption_of_a_small_sphere_in_water_um2_per_um3": {"400 to 700 nm": 19, "700 to 1350 nm": 5.5}, "mean_interband_ε2_from_800_to_2500_nm": 6.9}, "structure": {"cell": {"a": 3.308, "c": 13.951}, "sites": [["Sc", "2g", 0, 0, 0.3399], ["Sc", "2h", "1/3", "2/3", 0.1628], ["Ge", "1a", 0, 0, 0], ["Si", "1d", "1/3", "2/3", 0.5], ["C", "2i", "2/3", "1/3", 0.2509]], "relaxed_in": "r²SCAN", "starting_structure": "a calculated one from the Open Quantum Materials Database"}, "ground_state": {"method": "r²SCAN", "program": "dft", "energy_above_hull_meV_per_atom": 78, "magnetic_order": "none"}, "notes_on_the_results": {"notes": ["The free electrons' plasma energy is 4.90 eV (6.0 across c and 0.9 along c). The plasmon is given for light polarised across c, where the crystal conducts best. That polarisation's ε₁ first rises through zero at 1.12 eV, but with an ε₂ of 5.4 that is too damped to count as a plasmon. The lowest zero that is sharp, or has little loss, is the plasmon at 13.43 eV.", "Up to 8 eV, the mean ε₂ of the transitions between bands has local peaks of 26 at 1.6 eV, 10 at 4.2 eV and 6.7 at 6.6 eV. For light polarised across c, the ε₂ of the transitions between bands is already over 1 at 0.3 eV, the lowest energy that is looked at, so no onset is given. But it falls under 1 higher up. Counting only energies below 5 eV, it stays there longest from 0.43 eV, and that stretch ends at 0.99 eV. A clear window, in which it stays under 1 just above the plasmon, is looked for only where the plasmon lies under 5 eV.", "At 633 nm, by axis, ε is −9.1 + 20i across c and 11 + 12i along c. Depending on the polarisation, it reflects 64% across c and 40% along c, a contrast of 23 points by the unrounded values.", "Between 0.5 and 5 eV, a small sphere of it in water absorbs with its most prominent peak at 1.08 eV, where its cross-section for each volume is 16 μm² per μm³ and ε is −3.6 + 4.8i for the polarisation that absorbs most. By 5 eV that cross-section has risen further, to 62. The sphere's plasmon needs ε₁ near −3.5 and a small ε₂.", "From 0.37 eV to 1.06 eV the crystal is hyperbolic: ε₁ is negative for one polarisation and positive for another, and in both larger in size than ε₂. The loss matters least at 0.71 eV, where ε is −50 + 10i across c and 16 + 0.37i along c. Its lower end is set by the positive ε₁, and just beyond it ε is 3.5 + 4.4i along c. Its upper end is set by the negative ε₁, and just beyond it ε is −4.5 + 4.7i across c."]}, "run_times": {"this_property": ["r²SCAN single point with independent-particle optics (8 atoms, 676 k-points, 97 bands, k·p interpolation between the k-points): 75 s on 4 vCPUs (AMD EPYC)."]}}